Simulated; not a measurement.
{"formula": "HfAuZn11", "space_group": "C2/m", "property": "Bader charges", "method": {"name": "r²SCAN, with Bader's analysis of the density", "program": "our DFT code", "known_error": "In our tests on over 100 crystals, our DFT code's and VASP's mean charges of an element differed by 0.01 e in the median, and by about 0.3 e at most, in perchlorates, where our DFT code's match a calculation with all the electrons."}, "notes": ["Sites are numbered by element in the order of the structure's list, and are given only where an element's atoms differ by 0.05 e or more.", "A Bader charge is not an oxidation state: in a salt it's usually smaller, and in an alloy it also counts how the atoms share the space.", "Our own script averages the atoms' charges, and gives any maximum of the density on a bond between two like atoms of a non-metal or metalloid to those atoms.", "Electrons between the atoms, as in an electride, count as an atom's unless the density has a maximum there.", "The values leave out spin–orbit coupling."], "structure": {"cell": {"a": 5.159, "b": 12.215, "c": 6.666, "beta": 112.82}, "sites": [["Hf", "2a", 0, 0, 0], ["Au", "2d", 0, 0.5, 0.5], ["Zn", "2c", 0, 0, 0.5], ["Zn", "4e", 0.25, 0.25, 0], ["Zn", "8j", 0.1143, 0.3936, 0.2072], ["Zn", "8j", 0.1684, 0.1776, 0.3484]], "relaxed_in": "r²SCAN", "starting_structure": "a calculated one from the Alexandria database"}, "values": {"mean_charges_e": {"Hf": 1.49, "Au": -1.09, "Zn": -0.04}, "charges_of_unlike_sites_e": {"Zn1": 0.1, "Zn2": -0.13, "Zn3": -0.07, "Zn4": 0.01}, "mean_basin_volumes_Å3": {"Hf": 16.9, "Au": 20.6, "Zn": 14.2}}, "ground_state": {"method": "r²SCAN", "program": "our DFT code", "energy_above_hull_meV_per_atom": 32, "magnetic_order": "none"}, "run_times": {"this_property": ["Our DFT code, r²SCAN single point with Bader charges (13 atoms, 450 k-points): 35 s on 16 vCPUs (Intel Xeon)."]}}